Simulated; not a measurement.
{"formula": "V5Si3", "space_group": "I4/mcm", "property": "Bader charges", "method": {"name": "r²SCAN, with Bader's analysis of the density", "program": "our DFT code", "known_error": "In our tests on over 100 crystals, our DFT code's and VASP's mean charges of an element differed by 0.01 e in the median, and by about 0.3 e at most, in perchlorates, where our DFT code's match a calculation with all the electrons."}, "notes": ["Sites are numbered by element in the order of the structure's list, and are given only where an element's atoms differ by 0.05 e or more.", "A Bader charge is not an oxidation state: in a salt it's usually smaller, and in an alloy it also counts how the atoms share the space.", "Our own script averages the atoms' charges, and gives any maximum of the density on a bond between two like atoms of a non-metal or metalloid to those atoms.", "Electrons between the atoms, as in an electride, count as an atom's unless the density has a maximum there."], "structure": {"cell": {"a": 9.35, "c": 4.697}, "sites": [["V", "4b", 0, 0.5, 0.25], ["V", "16k", 0.0745, 0.2246, 0], ["Si", "4a", 0, 0, 0.25], ["Si", "8h", 0.1659, 0.6659, 0]], "relaxed_in": "r²SCAN", "starting_structure": "a measured one from the Crystallography Open Database"}, "values": {"mean_charges_e": {"V": 0.76, "Si": -1.27}, "charges_of_unlike_sites_e": {"V1": 0.68, "V2": 0.78, "Si1": -1.13, "Si2": -1.33}, "mean_basin_volumes_Å3": {"V": 10.6, "Si": 16.6}}, "ground_state": {"method": "r²SCAN", "program": "our DFT code", "energy_above_hull_meV_per_atom": 0, "magnetic_order": "none"}, "run_times": {"this_property": ["Our DFT code, r²SCAN single point with Bader charges (16 atoms, 648 k-points): 10 s on 16 vCPUs (AMD EPYC)."]}}